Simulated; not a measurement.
{"formula": "AgIrSbO6", "space_group": "P-31c", "property": "surface energy and work function", "of": {"face": "(0 0 0 1)", "termination": "half a plane of Ag, with 3 O at 1.32 Å beneath it as cut"}, "method": {"name": "r²SCAN on a slab", "program": "dft", "known_error": "In our r²SCAN tests on four faces of Fe and Ni, work functions were 0.25 to 1.0 eV too low, and Fe's mean surface energy matched measurement; other magnets' are untested."}, "notes": ["The slab was started in the crystal's magnetic order, and no other was tried at the face.", "The surface stress is rough: in our test on one face of a metal, it went from 0.8 to 1.9 N/m with the mesh and the thickness.", "The moments are sizes, for each element's outermost atoms, however deep those lie. Each is within a sphere whose radius is about 0.4 of its atom's shortest bond, so a change in that bond at the face changes the value by that alone.", "The cut leaves half of one plane on each side, and a face that ends in a whole plane can have very different values.", "The cut breaks 12.6 Ag–O (2.34 to 2.37 Å) bonds per nm², for the two new faces together.", "The slab is bare and stoichiometric. A learned potential (PET-OMat) chose its cut and starting positions, from which r²SCAN relaxed it. A reconstruction may have been missed, and no other thickness was tried.", "The values leave out spin–orbit coupling.", "The remaining notes are on the crystal's structure and ground state.", "A non-collinear magnetic order, of which none was calculated, may be lower.", "Without a U, r²SCAN can turn an insulating oxide or halide with moments into a metal.", "The magnetic orders were compared without spin–orbit coupling, which is strong on Ir, and can change which is lowest.", "r²SCAN can give a metal moments that are too large, or that the real one lacks, and can choose the wrong order."], "caution": "The crystal's structure or ground state is in some doubt; see the notes after the results.", "values": {"surface_energy_J_per_m2": 0.43, "work_function_eV": 6.11, "tensile_surface_stress_averaged_over_directions_N_per_m": -0.8, "outer_atoms_move_out_from_slab_middle_A": {"Ag": -0.44}, "moment_within_spheres_of_topmost_atoms_μB": {"Ir": 0.88}, "their_moment_within_spheres_in_the_crystal_μB": {"Ir": 0.83}}, "structure": {"cell": {"a": 5.246, "c": 9.572}, "sites": [["Ag", "2b", 0, 0, 0], ["Ir", "2c", "1/3", "2/3", 0.25], ["Sb", "2d", "2/3", "1/3", 0.25], ["O", "12i", 0.0092, 0.3754, 0.1381]], "relaxed_in": "r²SCAN", "starting_structure": "a calculated one from the Alexandria database", "slab": {"atoms": 72, "thickness_A": 19.1, "surface_cell": {"a": 5.25, "b": 9.08, "gamma": 90.0}}}, "ground_state": {"method": "r²SCAN", "program": "dft", "energy_above_hull_meV_per_atom": 74, "magnetic_order": "antiferromagnetic"}, "notes_on_the_results": {"notes": ["Another cut of this face gives 0.5 J/m², as the mean of its two sides.", "The remaining notes are on the crystal's structure and ground state.", "In its magnetic order, a distortion strains the crystal by up to 0.3% and shifts atoms by up to 0.02 Å, which is averaged out in the structure that is given."]}, "run_times": {"this_property": ["The learned potential PET-OMat, first guess at the structure, which DFT may not use (36 atoms): 12 s on 4 vCPUs (AMD EPYC).", "The learned potential PET-OMat, screening and relaxations of candidate slabs, 4 runs: from 99 s (at most 96 atoms, 1 face) to 6.8 min (at most 144 atoms, 5 faces) on 16 vCPUs (Intel Xeon), summing to 13 min.", "r²SCAN relaxation in a fixed cell, 5 runs (72 atoms, spin-polarised, cell with vacuum): from 5.1 min (28 k-points, 5 steps) to 9.3 min (28 k-points, 7 steps) on 16 vCPUs (Intel Xeon), summing to 37 min.", "r²SCAN single point, 8 runs (spin-polarised): from 89 s (36 atoms, 550 k-points) to 14 min (72 atoms, 66 k-points, cell with vacuum) on 16 vCPUs, summing to 65 min.", "Together these used 31 vCPU-hours.", "These runs were for 5 cuts of its faces together."]}}